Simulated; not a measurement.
{"formula": "Cu2B2SeS3", "space_group": "C2", "property": "point defect", "of": {"defect": "N on S's site", "site": ["S", "2b", 0, 0.7168, 0.5]}, "method": {"name": "HSE06 supercell at one k-point, with the atoms held where r²SCAN left them after a search in PBEsol, and corrected for its size", "program": "VASP 6.6.1, with our DFT code for the band gap and the permittivities, and pydefect 0.10.1 for the correction", "known_error": "Only two deep acceptors' levels were checked, which were 0.06 and 0.13 eV deeper than measured."}, "notes": ["Charges from +1 to −1 were calculated, in a supercell of 64 atoms whose images lie 10.2 Å apart. There, at one mean-value k-point, away from Γ, VASP relaxed eleven defect structures with PBEsol, and then, with r²SCAN, the best at each charge that the defect held. A relaxation stops, often at its first step in the second functional, once it is predicted to gain under 4 meV more in the first or 8 meV in the second, and that gain is counted. One that runs out of steps may have up to 50 meV left. The size correction (after Kumagai and Oba) uses a static permittivity of 9.2 to 9.5 by axis. Of two sites it is on the one that is lowest at a charge of −1, by 0.02 eV in PBEsol. Its other charges were started only there, and on another site its levels may differ.", "Only the nearest neighbours are listed, so longer bonds may be left out.", "The remaining notes are on the crystal's structure and ground state.", "r²SCAN puts Cu's and Ag's filled d levels too high, so such a compound's gap is typically 0.6 to 1.1 eV too narrow, and can close."], "caution": "Some of these results are doubtful; see the notes after them.", "values": {"host_band_gap_eV": 2.57, "stable_charges": [0, -1], "transition_levels": [{"charges": "0/-1", "above_valence_band_eV": null, "below_conduction_band_eV": null}]}, "structure": {"cell": {"a": 10.436, "b": 5.014, "c": 5.116, "beta": 118.37}, "sites": [["Cu", "4c", 0.1335, 0, 0.8728], ["B", "4c", 0.1283, 0.5226, 0.3879], ["Se", "2a", 0, 0.3104, 0], ["S", "2b", 0, 0.7168, 0.5], ["S", "4c", 0.2499, 0.7674, 0.3059]], "relaxed_in": "r²SCAN", "starting_structure": "a calculated one from the Open Quantum Materials Database"}, "ground_state": {"method": "r²SCAN", "program": "our DFT code", "energy_above_hull_meV_per_atom": 21, "magnetic_order": "none"}, "notes_on_the_results": {"notes": ["VASP then ran HSE06 on two of the defect's structures and on the perfect cell, with the atoms held. Those are the states that were stable in r²SCAN or might become so, and the hybrid hasn't tested any other charge. The valence-band top is the perfect cell's highest level, moved by r²SCAN's step from its k-point to the true top, and the gap of 2.6 eV is HSE06's by our DFT code.", "A carrier is widely spread in the hybrid. In so small a cell its exchange with itself and the size correction then make its level too deep, so that isn't settled. In our tests such acceptors came out 0.15 to 0.35 eV deeper than measured.", "As the Fermi level rises through the gap, the defect's charge goes from 0 to −1. (0/−1) isn't settled, and came out 0.16 eV above the valence-band top and 2.41 eV below the conduction-band bottom. No positive state was found to be stable in the gap.", "Counting from the valence-band top, the study from r²SCAN's energies, in the same gap, has (0/−1) shallow, about 0.089 eV from the valence-band top by a hydrogen-like model.", "At a charge of −1, it has 2 B at 1.47 Å and 2 Cu at 2.06 Å, where S had 2 B at 1.95 Å and 2 Cu at 2.25 Å. At a charge of 0, with one unpaired electron, it has 2 B at 1.48 Å and 2 Cu at 2.05 Å, where S had 2 B at 1.95 Å and 2 Cu at 2.25 Å.", "At a charge of 0 a carrier has a wide orbital, which in so small a cell gains up to 0.14 eV too much by exchange with itself, so it may be bound that much less.", "HSE06 often makes so wide a gap too narrow, by a few tenths of an eV or, in the widest, by over 2 eV, so levels may lie further from one edge or both than is given, and one just inside the true gap may be missed."]}, "run_times": {"this_property": ["Our DFT code, r²SCAN single point (8 atoms, 75 k-points): 9 s on 4 vCPUs (AMD EPYC).", "Our DFT code, HSE06 single point with band energies (8 atoms, 75 k-points, bands at 3 k-points): 45 s on 16 vCPUs (AMD EPYC).", "Our DFT code, r²SCAN single point with band energies (8 atoms, 180 k-points, bands at 4 k-points): 15 s on 4 vCPUs (AMD EPYC).", "Our DFT code, r²SCAN DFPT Γ-point phonons, permittivity and Born charges with their ground state (8 atoms, 128 k-points, further k-points of its own for the field's response): 28 s on 16 vCPUs (AMD EPYC).", "pydefect, finite-size charge corrections, 11 runs: 2 to 3 s each on 4 vCPUs, summing to 28 s.", "Its runs, timed or not, include those on the perfect crystal, and the semilocal search for the defect's structures."]}}